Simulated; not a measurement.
{"fragment": "H2O", "formula": "H2O", "face": "Ni(111)", "about": "Part of a network of reactions for the thermal atomic layer deposition of Ni on itself. The slab was cut from the crystal at rev-vdW-DF2's lattice (a = 3.497 Å), and is 6.1 Å thick, with its lowest 50% of atoms held. It's a magnet in rev-vdW-DF2, with up to 0.7 μB on an atom, and the learned potentials that proposed its structures take no spin. In rev-vdW-DF2's tests of this slab with Cl, CO and an adatom, a finer k-mesh than the energies' moved an energy of adsorption by up to 0.01 eV (0.8%), a wider cell (where the site was the same) by 0.007 eV (0.4%), and more held layers by 0.01 eV (0.6%), where the percentages are of those energies' mean size. r²SCAN+rVV10 makes the clean slab a stronger magnet than rev-vdW-DF2 does (0.81 μB an atom against 0.65), and can stand apart on it: counted from CH₄ and H₂, it puts a C atom 0.48 eV higher, against at most 0.13 on the pure metals without spin.", "method": "Plane-wave PAW DFT. rev-vdW-DF2 made the structures and vibrations, from starts that learned potentials proposed, and r²SCAN+rVV10, optB88-vdW and RPBE are single points on those structures. optB88-vdW is close kin to rev-vdW-DF2, so their agreement shows little, and RPBE has no dispersion, so it binds large fragments too weakly. A star marks what is adsorbed. Each fragment is alone in its cell on a clean face, where a film that grows is crowded and rough. Energies are electronic, with no zero-point energy unless they say so. The slab is Ni64, with its lowest 32 atoms held, in a cell of 0.85 nm² by 22.5 Å, with a dipole correction. Its k-mesh is 2×2 shifted for structures and 3×3 shifted for energies, which are extrapolated from a Gaussian smearing of 0.2 eV. Each energy had a search for lower electronic states. rev-vdW-DF2's also tested for a magnet, and the other methods have spin only where it found one. Free molecules and solids were relaxed in rev-vdW-DF2 too, in cells and meshes of their own, and each method has one cutoff for them and the slab. Atoms count as bonded within 1.22 times the sum of their covalent radii plus 0.1 Å, and hollows of different stacking aren't told apart. Wavenumbers are with the slab held still, so by the reduced mass the stretch of a bond to one of its atoms is too low, by up to about half where that atom is much the lighter.", "search": "The learned potential PET-MAD relaxed 32 starts, which were made by docking it at random sites. It then tried 16 changes to the lowest. Another learned potential relaxed 96 more starts. DFT relaxed 2 of the proposed structures.", "known_errors": ["Against 9 binding energies of H, O and small molecules on Ru, Rh and Ir, derived from measurements, the mean absolute error was 0.33 eV (29% of the mean size) in rev-vdW-DF2, 0.49 (43%) in r²SCAN+rVV10, 0.33 (29%) in optB88-vdW and 0.29 (25%) in RPBE. In rev-vdW-DF2, all of them were too strong. RPBE's error is mostly that of NH₃ and two alkanes, which it binds too weakly or not at all. In rev-vdW-DF2, 7 differences between them of over 0.2 eV (0.61 on average) were 25% off, and 100% had the right sign. So rev-vdW-DF2 missed our pass mark (0.2 eV and 25%, with differences under 50% off and 85% right in sign). Trends between faces are barely tested. No measured case had a halogen, a precursor or a large ligand, or was on Mo or a compound.", "A random 75 early fragments were searched again, about three times as hard and from another seed. In rev-vdW-DF2 that found a state over 0.1 eV lower (3% of a mean formation energy) in 6 of them, by at most 0.8 eV. The larger ones among them had had about 50 to 65 starts on PET-MAD, where later ones have 112."], "adsorption_energy_eV": {"reaction": "H2O(g) → H2O*", "rev-vdW-DF2": -0.44, "r²SCAN+rVV10": -0.59, "optB88-vdW": -0.46, "RPBE": -0.05, "range": "0.54 eV, 140% of their mean size (0.15 eV without RPBE)", "signs": "agree"}, "desorption": {"about": "Whole, by detailed balance with an ideal gas, assuming that every collision sticks with no barrier, on 15 sites a nm². It may react sooner. The adsorbate's atoms vibrate harmonically on a rigid slab, with imaginary modes and those under 50 cm⁻¹ raised to that, which understates the entropy of what is loosely bound.", "°C": [200, 300, 400], "rev-vdW-DF2_zero_point_change_on_adsorbing_eV": 0.07, "free_energy_of_adsorption_at_10_Pa_eV": {"rev-vdW-DF2": [0.59, 0.79, 0.99], "r²SCAN+rVV10": [0.44, 0.65, 0.84], "optB88-vdW": [0.57, 0.77, 0.97]}, "log10_rate_constant_per_s": {"rev-vdW-DF2": [10.6, 11.2, 11.6], "r²SCAN+rVV10": [9.0, 9.9, 10.5], "optB88-vdW": [10.4, 11.0, 11.5], "range": [1.6, 1.3, 1.1]}, "unbound_at_this_structure_or_too_weakly_bound_for_a_rate_in": ["RPBE"]}, "in_rev-vdW-DF2": {"bonded": "O to 1 Ni", "bonds_to_the_slab_Å": {"O1–Ni(s)": [2.13]}, "own_bonds_Å": {"O1–H2": 0.98, "O1–H3": 0.98}, "bader_charge_e": 0.03, "bader_charges_e": {"O1": -1.1, "H2": 0.56, "H3": 0.56}, "work_function_eV": {"clean": 5.33, "with_it": 4.7}, "d_band_centre_of_the_bonded_atoms_when_clean_eV": -1.46, "moment_of_the_cell_μB": {"clean": 41.45, "with_it": 41.36}, "largest_move_of_a_slab_atom_Å": 0.11, "wavenumbers_cm-1": "46 88 96 214 470 499 1548 3536 3635", "structure_Å": "O1 0.00 0.00 2.25; H2 0.29 0.91 2.48; H3 0.76 -0.58 2.47; Ni(s) -0.05 -0.01 0.11"}, "run_times": ["a search for a fragment's poses with the learned potential PET-MAD (67 atoms): 143 s on 16 vCPUs (Intel Xeon).", "relaxations with a learned potential, and not DFT (67 atoms): 8 s on one shared H100.", "rev-vdW-DF2 relaxation of a slab, 3 runs (64 to 67 atoms): 78 to 277 s each on 16 vCPUs (AMD EPYC, Intel Xeon).", "rev-vdW-DF2 single point on a slab, with a search for lower electronic states, 3 runs (64 to 67 atoms): 117 to 168 s each on 16 vCPUs (AMD EPYC, Intel Xeon).", "r²SCAN+rVV10 single point on a slab, with a search for lower electronic states, 2 runs (64 to 67 atoms): 391 to 550 s each on 16 vCPUs (AMD EPYC, Intel Xeon).", "optB88-vdW single point on a slab, with a search for lower electronic states, 2 runs (64 to 67 atoms): 128 to 158 s each on 16 vCPUs (AMD EPYC).", "RPBE single point on a slab, with a search for lower electronic states, 2 runs (64 to 67 atoms): 316 to 378 s each on 16 vCPUs (Intel Xeon).", "rev-vdW-DF2 force constants of an adsorbate by finite differences in the DFT code (67 atoms): 610 s on 16 vCPUs (AMD EPYC)."]}